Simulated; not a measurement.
{"formula": "MgZn2MoN4", "space_group": "I-42m", "property": "band gap under pressure", "method": {"name": "r²SCAN, from cells of slightly less and more volume with the shape and atoms relaxed, at 0 K", "program": "dft", "known_error": "In our tests of r²SCAN on nine mostly stiff crystals without moments, the gap's dE/d ln V was on average 1.0 eV from the measured one and its dE/dP 7 meV per GPa, though a soft crystal's error per GPa can be many times that."}, "notes": ["The remaining notes are on the crystal's structure and ground state.", "The gap in r²SCAN is typically 20 to 30% too narrow, by our tests."], "caution": "Some of these results are doubtful; see the notes after them.", "values": {"gap_slope_with_pressure_meV_per_GPa": 4.5, "gap_slope_with_log_volume_eV": -0.67, "least_direct_gap_slope_with_log_volume_eV": -0.67, "hydrostatic_bulk_modulus_GPa": 150}, "structure": {"cell": {"a": 4.69, "c": 8.945}, "sites": [["Mg", "2a", 0, 0, 0], ["Zn", "4d", 0, 0.5, 0.25], ["Mo", "2b", 0, 0, 0.5], ["N", "8i", 0.23, 0.23, 0.3803]], "relaxed_in": "r²SCAN", "starting_structure": "a calculated one from the Alexandria database"}, "ground_state": {"method": "r²SCAN", "program": "dft", "energy_above_hull_meV_per_atom": 12, "band_gap_eV": 2.02, "magnetic_order": "none"}, "notes_on_the_results": {"notes": ["With 2% less and more volume (steps of 0.02 in ln V), and the shape and atoms relaxed, the pressure changes by +3.13 and −2.87 GPa, which is a bulk modulus of 150 GPa. Each 1% of volume changes a by 0.31% and c by 0.39%.", "The r²SCAN gap changes by +13 meV when squeezed and by −14 meV when stretched, so dE/d ln V is −0.67 eV and dE/dP is 4.5 meV per GPa.", "The gap stays direct, so the least direct gap has nearly the same slope.", "A slope of under 1 eV in the volume is within the method's error, so even its sign is unsure."]}, "run_times": {"this_property": ["r²SCAN relaxation in a fixed cell, 5 runs (8 atoms, 432 k-points): from 9 s (2 steps) to 20 s (4 steps) on 4 vCPUs (AMD EPYC), summing to 72 s.", "r²SCAN single point with band energies, 3 runs (8 atoms, 5×5×5 k-mesh, bands at 39 k-points): 8 to 11 s each on 4 vCPUs (AMD EPYC), summing to 29 s.", "Together these used 6.7 vCPU-minutes."]}}